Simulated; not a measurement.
{"formula": "Y5Ir2Au", "space_group": "I4/mcm", "property": "electric field gradients and quadrupole couplings", "method": {"name": "r²SCAN", "program": "dft", "known_error": "These runs use's own PAW data, which differ from the ground state's."}, "notes": ["The gradients are for atoms at rest. Vzz is the tensor's principal value of largest size. A coupling is the size of eQVzz/h, for the isotope's tabulated quadrupole moment Q (Stone, IAEA, INDC(NDS)-0833, 2021). A site's number counts its element's sites in the structure's order.", "Spin–orbit coupling is left out, which can move the gradients at and beside Ir and Au. In our tests it moved some heavy elements' by next to nothing, and Bi's in Bi₂Se₃ by over half."], "caution": "Some of these results are doubtful; see the notes after them.", "values": {"sites": {"Y1": {"Vzz_1e21_V_per_m2": 6.91, "asymmetry": 0.0}, "Y2": {"Vzz_1e21_V_per_m2": 0.82, "asymmetry": 0.76}, "Ir": {"Vzz_1e21_V_per_m2": -17.9, "asymmetry": 0.33, "isotope": "191Ir", "quadrupole_coupling_size_MHz": 354, "highest_NQR_line_MHz": 180}, "Au": {"Vzz_1e21_V_per_m2": -0.84, "asymmetry": 0.0, "Vzz_axis": "along c (towards a neighbouring Y)", "isotope": "197Au", "quadrupole_coupling_size_MHz": 11.1, "highest_NQR_line_MHz": 5.53}}}, "structure": {"cell": {"a": 7.612, "c": 13.506}, "sites": [["Y", "4c", 0, 0, 0], ["Y", "16l", 0.1644, 0.6644, 0.1379], ["Ir", "8h", 0.3637, 0.8637, 0], ["Au", "4a", 0, 0, 0.25]], "relaxed_in": "r²SCAN", "starting_structure": "a calculated one from the Alexandria database"}, "ground_state": {"method": "r²SCAN", "program": "dft", "energy_above_hull_meV_per_atom": 2, "magnetic_order": "none"}, "notes_on_the_results": {"notes": ["At Au, a coarser mesh of k-points changes the gradient by 18%.", "By Löwdin's projections in the DFT code, Au's d orbitals hold 9.60 electrons, and dxy + dx²−y² − (dxz + dyz)/2 − dz² is 0.00, with z along the axis of Vzz. These counts move charge from anions to cations, so they compare only between sites with like neighbours, and to about 0.03 electron. A positive imbalance makes Vzz more positive, but uneven p orbitals, which aren't counted, often outweigh it.", "The gradient at Au is less sure than the known error says. Those of linear gold(I) were 11 to 38% too small, and those of square-planar gold(III) up to 1.9 mm/s off, most of all where the measured one is near zero.", "The gradient at Ir is less sure than the known error says.", "At Y1, Y2 and Ir, a coarser mesh of k-points may change the gradient by up to a quarter, or by 0.04 × 10²¹ V/m² where it is small."]}, "run_times": {"this_property": ["r²SCAN single point with electric field gradients (16 atoms, 600 k-points): 2.6 min on 4 vCPUs (Intel Xeon).", "r²SCAN single point with electric field gradients on a coarser k-mesh as a check (16 atoms, 245 k-points): 83 s on 4 vCPUs (Intel Xeon).", "r²SCAN single point (16 atoms, 245 k-points): 38 s on 4 vCPUs (AMD EPYC).", "Together these used 18 vCPU-minutes."]}}